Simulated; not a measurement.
{"formula": "CaSO4", "space_group": "P6_422", "property": "electronic permittivity and Born charges", "method": {"name": "HSE06 perturbation theory, with the ions held, on the structure from r²SCAN", "program": "dft", "known_error": "In our tests of HSE06 on 19 crystals without moments, the electronic permittivity was typically 2% from the measured one, and at worst 35% too low."}, "notes": ["The indices and the reflectance, at normal incidence, hold well below the gap and above the vibrations, and the polarisability is by Clausius and Mossotti's relation. A single permittivity is a mean over directions, and the single index and the reflectance follow from the mean electronic permittivity. The principal indices are listed lowest first, and the birefringence is their spread.", "Tensors have x along a and y in the plane of a and b, and a Born tensor is that of the atom at its site's listed position, with a row for each direction of the field.", "The structure's stability wasn't tested in HSE06.", "The remaining notes are on the crystal's structure and ground state.", "A real form can lie above another if it is made at high pressure or temperature. DFT can also misrank two forms, as r²SCAN puts rutile above anatase, and hcp Co above bcc.", "The gap in r²SCAN is typically 20 to 30% too narrow, by our tests."], "structure": {"cell": {"a": 6.987, "c": 6.28}, "sites": [["Ca", "3c", 0.5, 0, 0], ["S", "3d", 0.5, 0, 0.5], ["O", "12k", 0.1363, 0.4472, 0.6917]], "relaxed_in": "r²SCAN", "starting_structure": "a measured one from the Crystallography Open Database"}, "values": {"electronic_permittivity": 2.28, "refractive_index": 1.51, "principal_refractive_indices": [1.489, 1.489, 1.55], "birefringence": 0.061, "reflectance_below_the_gap": 0.041, "electronic_polarisability_Å3_per_formula_unit": 6.31, "electronic_permittivity_tensor": [[2.22, 0, 0], [0, 2.22, 0], [0, 0, 2.4]], "born_charges_e": [{"site": "Ca", "mean": 2.5, "tensor": [[1.9, 0, 0], [0, 2.9, 0], [0, 0, 2.69]]}, {"site": "S", "mean": 3.46, "tensor": [[2.81, 0, 0], [0, 3.72, 0], [0, 0, 3.85]]}, {"site": "O", "mean": -1.49, "tensor": [[-2.0, 0.09, 0.53], [-0.02, -0.83, -0.05], [0.53, -0.11, -1.63]]}]}, "measured": ["Measured on CaSO4 (anhydrite, Cmcm): electronic permittivity 2.5 (polycrystal, optical frequencies).", "Measured on CaSO4 (anhydrite, Cmcm): electronic permittivity 2.5 (polycrystal, at optical frequencies).", "Measured: refractive index 1.505 (soluble anhydrite).", "Measured on CaSO4 (anhydrite, Cmcm): size of the birefringence 0.044 (at 589 nm, gamma minus alpha).", "Measured on CaSO4 (anhydrite, Cmcm): size of the birefringence 0.044 (single crystal, average value for the natural mineral)."], "ground_state": {"method": "r²SCAN", "program": "dft", "energy_above_hull_meV_per_atom": 13, "magnetic_order": "none"}, "notes_on_the_results": {"notes": ["The remaining notes are on the crystal's structure and ground state.", "The crystal's relaxation began in space group C222 with 18 atoms in the primitive cell, and ended within 0.03 Å of the higher symmetry of space group P6_422.", "The crystal lies 13 meV per atom above another structure of this formula, a measured one (COD 9017811) in space group Cmcm."]}, "run_times": {"this_property": ["HSE06 single point (18 atoms, 3×3×3 k-mesh): 14 s on 16 vCPUs (AMD EPYC).", "HSE06 DFPT permittivity and Born charges with their ground state (18 atoms, 3×3×3 k-mesh, further k-points of its own for the field's response): 67 s on 16 vCPUs (AMD EPYC).", "Together these used 22 vCPU-minutes."]}}